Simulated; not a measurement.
{"formula": "LaSnO", "space_group": "P4/nmm", "property": "electric field gradients and quadrupole couplings", "method": {"name": "r²SCAN", "program": "dft", "known_error": "In our tests on 74 crystals, 83 quadrupole couplings of various elements lay typically 10% from the measured ones, and within 25% four times in five, though small ones can be far off."}, "notes": ["The gradients are for atoms at rest. Vzz is the tensor's principal value of largest size. A coupling is the size of eQVzz/h, for the isotope's tabulated quadrupole moment Q (Stone, IAEA, INDC(NDS)-0833, 2021).", "Spin–orbit coupling is left out, which can move the gradients at and beside Sn. In our tests it moved some heavy elements' by next to nothing, and Bi's in Bi₂Se₃ by over half."], "caution": "Some of these results are doubtful; see the notes after them.", "values": {"sites": {"La": {"Vzz_1e21_V_per_m2": 1.32, "asymmetry": 0.0, "Vzz_axis": "along c", "isotope": "139La", "quadrupole_coupling_size_MHz": 6.56, "highest_NQR_line_MHz": 1.4}, "Sn": {"Vzz_1e21_V_per_m2": -23.7, "asymmetry": 0.0}, "O": {"Vzz_1e21_V_per_m2": 0.63, "asymmetry": 0.0, "isotope": "17O", "quadrupole_coupling_size_MHz": 0.39, "highest_NQR_line_MHz": 0.117}}}, "structure": {"origin_choice": 2, "cell": {"a": 4.091, "c": 8.41}, "sites": [["La", "2c", 0.25, 0.25, 0.1432], ["Sn", "2c", 0.25, 0.25, 0.5702], ["O", "2a", 0.75, 0.25, 0]], "relaxed_in": "r²SCAN", "starting_structure": "a calculated one from the Alexandria database"}, "ground_state": {"method": "r²SCAN", "program": "dft", "energy_above_hull_meV_per_atom": 0, "magnetic_order": "none"}, "notes_on_the_results": {"notes": ["At Sn and O, a coarser mesh of k-points may change the gradient by up to a quarter, or by 0.04 × 10²¹ V/m² where it is small."]}, "run_times": {"this_property": ["r²SCAN single point with electric field gradients (6 atoms, 2,744 k-points): 8 s on 16 vCPUs (AMD EPYC).", "r²SCAN single point with electric field gradients (6 atoms, 1,280 k-points): 17 s on 4 vCPUs (AMD EPYC).", "Together these used 3.3 vCPU-minutes."]}}